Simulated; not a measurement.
{"formula": "Sr2IrPt3Al4", "space_group": "P-4m2", "property": "phonon-limited electrical resistivity", "method": {"name": "Harmonic phonons and their coupling to the electrons by linear response in r²SCAN, without spin–orbit coupling, and then the Boltzmann equation, whose result our own script scales to the converged plasma energy", "program": "dft", "known_error": "In our tests it gave 0.35 to 1.6 times the measured resistivities of 37 compounds, and typically 0.85 times."}, "notes": ["The mesh of phonons stands for a supercell 12 Å wide. The electrons' smearing of 0.4 eV, with which the phonons were calculated, can hide a weak charge-density wave. For the sums over the Fermi surface, the phonons and their coupling were interpolated onto a much denser mesh.", "The resistivity that is given without an axis is the inverse of the conductivity's mean over directions, the mean free path is a mean too, and the plasma energy a root mean square.", "Spin–orbit coupling is left out, which may matter with Ir and Pt.", "In our tests on 20 superconductors, λ in r²SCAN was typically 1.5 times the value inferred from experiment."], "caution": "Some of these results are doubtful; see the notes after them.", "structure": {"cell": {"a": 4.316, "c": 10.407}, "sites": [["Sr", "2g", 0, 0.5, 0.2433], ["Ir", "1a", 0, 0, 0], ["Pt", "1b", 0.5, 0.5, 0], ["Pt", "2g", 0, 0.5, 0.6304], ["Al", "1c", 0.5, 0.5, 0.5], ["Al", "1d", 0, 0, 0.5], ["Al", "2g", 0, 0.5, 0.8792]], "relaxed_in": "r²SCAN", "starting_structure": "a calculated one from the Alexandria database"}, "values": {"resistivity_300K_microohm_cm": 23, "resistivity_by_axis_300K_microohm_cm": {"a": 21, "c": 32}, "resistivity_rise_300K_percent_per_K": 0.36, "resistivity_77K_microohm_cm": 4.0, "resistivity_of_8nm_wire_along_best_of_three_axes_300K_microohm_cm": 35, "current_weighted_mean_free_path_300K_nm": 8.3, "drude_lifetime_300K_fs": 13, "electronic_thermal_conductivity_by_wiedemann_franz_300K_W_per_m_K": 31, "plasma_energy_eV": 4.0, "plasma_energy_by_axis_eV": {"a": 4.3, "c": 3.5}, "root_mean_square_fermi_speed_1e6_m_per_s": 0.54, "states_of_both_spins_at_fermi_level_per_eV_per_atom": 0.41, "electron_phonon_coupling_lambda": 0.33, "transport_electron_phonon_coupling": 0.35, "phonon_energy_below_which_half_of_the_transport_coupling_lies_meV": 12, "phonon_energy_below_which_half_of_the_resistivity_at_77K_lies_meV": 9.5}, "ground_state": {"method": "r²SCAN", "program": "dft", "energy_above_hull_meV_per_atom": 14, "magnetic_order": "none"}, "notes_on_the_results": {"notes": ["In μΩ cm, the resistivity is 1207 times the transport coupling, λ_tr, over the square of the plasma energy in eV, times 0.95 for how fully 300 K excites the phonons, and times 0.95 for the rest: the current favours the states that scatter least, and the bands change within kT of the Fermi level. The rise with temperature and the value at 77 K are by Ziman's formula, which at 77 K lay 10 to 80% above the full Boltzmann equation in our tests.", "The wire is a square one along a, the best of three directions at right angles, whose walls scatter every electron diffusely. Wires in other directions may differ: in our two tests on cubic metals, they gave up to 7% more in NiAl, and about twice as much in ReO₃.", "The mean free path isn't scaled to the converged plasma energy, and its convergence with the mesh for the Fermi surface wasn't checked. With an eighth of the points on the mesh for the Fermi surface, the resistivity comes out within 1%, and the wire's differs by under 1%. The full mesh's density of states is within 3% of the converged one. The phonons' own mesh wasn't refined. At q = (0, 0, 0.5), q = (0.5, 0, 0.5) and q = (0.5, 0.5, 0.5) in the reciprocal axes of the cell that is given, where a distortion would double the primitive cell, the phonons are merely interpolated, so an instability there could be missed."]}, "run_times": {"this_property": ["r²SCAN single point, 2 runs (10 atoms): 9 s (64 k-points) and 18 s (432 k-points) on 4 vCPUs (Intel Xeon).", "r²SCAN relaxation (10 atoms, 196 k-points, 5 steps): 23 s on 4 vCPUs (Intel Xeon).", "r²SCAN DFPT electron–phonon coupling with its ground state, Boltzmann resistivity and Eliashberg equations (10 atoms, 216 k-points, 8-point q-mesh, 4,096-point fine k- and q-mesh): 22 min on 60 vCPUs (Intel Xeon).", "Together these used 22 vCPU-hours."]}}